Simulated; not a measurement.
{"formula": "Zr3Sn2Se8", "space_group": "C2/m", "property": "Bader charges", "method": {"name": "r²SCAN+rVV10, with Bader's analysis of the density", "program": "our DFT code", "known_error": "In our tests on over 100 crystals, our DFT code's and VASP's mean charges of an element differed by 0.01 e in the median, and by about 0.3 e at most, in perchlorates, where our DFT code's match a calculation with all the electrons."}, "notes": ["Sites are numbered by element in the order of the structure's list, and are given only where an element's atoms differ by 0.05 e or more.", "A Bader charge is not an oxidation state: in a salt it's usually smaller, and in an alloy it also counts how the atoms share the space.", "Our own script averages the atoms' charges, and gives any maximum of the density on a bond between two like atoms of a non-metal or metalloid to those atoms.", "The values leave out spin–orbit coupling."], "caution": "The crystal's structure or ground state is in some doubt; see the notes after the results.", "values": {"mean_charges_e": {"Zr": 2.02, "Sn": 1.07, "Se": -1.02}, "charges_of_unlike_sites_e": {"Se1": -1.09, "Se2": -0.98, "Se3": -1.01}, "mean_basin_volumes_Å3": {"Zr": 13.6, "Sn": 24.9, "Se": 33.5}}, "structure": {"cell": {"a": 14.494, "b": 7.68, "c": 6.749, "beta": 107.25}, "sites": [["Zr", "2a", 0, 0, 0], ["Zr", "4h", 0, 0.2623, 0.5], ["Sn", "4i", 0.2513, 0, 0.8341], ["Se", "4i", 0.1093, 0, 0.3982], ["Se", "4i", 0.3835, 0, 0.5614], ["Se", "8j", 0.1119, 0.2426, 0.9013]], "relaxed_in": "r²SCAN+rVV10", "starting_structure": "a calculated one from the Alexandria database"}, "ground_state": {"method": "r²SCAN+rVV10", "program": "our DFT code", "energy_above_hull_meV_per_atom": 82, "magnetic_order": "none"}, "notes_on_the_results": {"notes": ["The remaining notes are on the crystal's structure and ground state.", "At its size, the gap in r²SCAN+rVV10 is typically 20 to 40% too narrow, by our tests, and can be under half the real one."]}, "run_times": {"this_property": ["Our DFT code, r²SCAN+rVV10 single point with Bader charges (13 atoms, 120 k-points): 19 s on 16 vCPUs (AMD EPYC)."]}}